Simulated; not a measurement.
{"formula": "La6IrI10", "space_group": "P-1", "property": "relaxed structure and formation energy", "method": {"name": "r²SCAN+rVV10", "program": "our DFT code", "known_error": "On compounds with a large volume per atom in our tests, it missed measured formation enthalpies by 0.06 eV per atom and volumes by 1.7% on average. Its competing phases and elements may have used any of our builds. Put on one zero, their energies agreed within 0.13 meV per atom in nine of ten, but about one magnetic run in fifty ended in another state."}, "notes": ["A learned potential took the relaxation's first steps, and DFT finished it. No distortion of lower symmetry was looked for, except any that an order of spins or orbitals brings, so the crystal may be unstable against one.", "The values with spin–orbit coupling rest on a further run, with no atom moved and the spins started along c. All the others leave it out. In our tests on six compounds, our DFT code and VASP differed by 0.01 eV per atom on average in the coupling's effect on the formation energy.", "In our tests the cohesive energies of 22 transition metals missed by 0.4 eV per atom on average, and a compound carries its elements' errors in proportion.", "A label such as La1 counts that element's sites, in the structure's order.", "The formation energy is relative to double hcp La, fcc Ir and solid I₂.", "Our list of phases has no other structure of this formula, so none was compared.", "Its gap is called direct or indirect in the zone of the magnetic cell, which is twice as large as the crystal's primitive cell and folds its bands.", "r²SCAN+rVV10 can choose the wrong magnetic order, or give one to a crystal that really has none."], "caution": "Some of these results are doubtful; see the notes after them.", "structure": {"cell": {"a": 8.03, "b": 9.897, "c": 10.082, "alpha": 108.76, "beta": 106.33, "gamma": 97.26}, "sites": [["La", "2i", 0.0233, 0.9044, 0.6986], ["La", "2i", 0.1138, 0.7604, 0.0371], ["La", "2i", 0.3684, 0.181, 0.1385], ["Ir", "1a", 0, 0, 0], ["I", "2i", 0.089, 0.8139, 0.3684], ["I", "2i", 0.1969, 0.6312, 0.7251], ["I", "2i", 0.274, 0.4698, 0.0854], ["I", "2i", 0.3793, 0.2784, 0.4733], ["I", "2i", 0.4489, 0.0916, 0.8149]], "relaxed_in": "r²SCAN+rVV10", "before_relaxation": {"source": "a guess, made by putting other elements into another crystal's structure, and relaxing or resizing it with learned potentials", "space_group": "P-1", "cell": {"a": 8.056, "b": 9.943, "c": 10.086, "alpha": 107.33, "beta": 105.44, "gamma": 96.74}, "sites": [["La", "2i", 0.0329, 0.9116, 0.7016], ["La", "2i", 0.1137, 0.7652, 0.0401], ["La", "2i", 0.3673, 0.1776, 0.1338], ["Ir", "1a", 0, 0, 0], ["I", "2i", 0.0942, 0.8129, 0.3722], ["I", "2i", 0.2084, 0.6406, 0.7351], ["I", "2i", 0.264, 0.4676, 0.088], ["I", "2i", 0.3605, 0.2753, 0.4609], ["I", "2i", 0.4531, 0.0951, 0.8136]]}}, "values": {"formation_energy_eV_per_atom": -1.585, "energy_above_hull_meV_per_atom": 12, "cohesive_energy_eV_per_atom": 4.38, "band_gap_eV": 0.25, "gap_is_direct": false, "least_direct_gap_eV": 0.35, "density_g_per_cm3": 5.39, "volume_Å3_per_atom": 41.59, "magnetic_order": "antiferromagnetic", "kind_of_order_is_decided_in_this_method": true, "net_moment_μB_per_formula_unit": 0.0, "formation_energy_with_spin_orbit_eV_per_atom": -1.571, "band_gap_with_spin_orbit_eV": 0.22, "dimensions_of_bonding": 3, "is_polar": false, "nearest_neighbours_Å": {"La–Ir": 2.74, "La–I": 3.17}, "neighbours": {"La1 and La3": "1 Ir at 2.94 to 2.95 Å, 5 I at 3.17 to 3.40 Å and 3 La at 3.98 to 4.06 Å", "La2": "1 Ir at 2.74 Å, 5 I at 3.26 to 3.41 Å and 4 La (1 at 3.98, 2 at 4.02 and 1 at 4.06 Å)", "Ir": "6 La (2 at 2.74, 2 at 2.94 and 2 at 2.95 Å) [octahedron]", "I1, I2 and I3": "3 La at 3.21 to 3.41 Å", "I4": "2 La at 3.17 and 3.18 Å (79° apart)", "I5": "4 La at 3.32 to 3.36 Å"}, "lowest_mixture_of_other_formulas": [{"formula": "La2I5", "space_group": "P2_1/m", "share_of_atoms": 0.412, "formation_energy_eV_per_atom": -1.727, "structure_is_from": "the Materials Project"}, {"formula": "La3IrI3", "space_group": "I4_132", "share_of_atoms": 0.412, "formation_energy_eV_per_atom": -1.442, "structure_is_by_analogy": true}, {"formula": "LaI2", "space_group": "P6_3/mmc", "share_of_atoms": 0.176, "formation_energy_eV_per_atom": -1.654, "structure_is_by_analogy": true}], "energy_above_that_mixture_meV_per_atom": 12}, "notes_on_the_results": {"notes": ["The hull is built from a list of measured and predicted phases of these elements, in the same method. Most of those were relaxed by a learned potential and then loosely by DFT, which in a few left the potential's cell as it was. Unlike the crystal, the competing phases and elements weren't searched for opposed orders of spins that no one atom holds, which could lower some of them.", "Through its 5 I, La1 shares edges with 2 La, and corners with 6 La (La–I–La 76 to 171°). Through its 5 I, La2 shares edges with 2 La, and corners with 7 La (La–I–La 75 to 171°). Through its 5 I, La3 shares edges with 3 La, and corners with 5 La (La–I–La 75 to 171°). That count leaves out Ir.", "The LaI₂ in the mixture lies 9 meV per atom below a measured form, which is in space group I4/mmm (COD 1529708).", "Each spin is spread over several atoms or lies between them. The spin density's absolute value adds up to 1.26 μB per formula unit, and the moments within atomic spheres, without their signs, to 0.40. The state that counts as parallel spins has a net moment of 1.00 μB per formula unit.", "Spin–orbit coupling changes the gap by at most a third, and on average narrows the direct gaps by under a third of the least one, so the bands are taken not to be inverted by it. Its band edges weren't searched for again with spin–orbit coupling, so its gap with that may be too wide.", "In r²SCAN+rVV10, a gap as narrow as this crystal's is often half the real one, or less."]}, "run_times": {"relaxation_and_ground_state": ["The learned potential PET-MAD, first guess at the structure, which DFT may not use (17 atoms): 10 s on 4 vCPUs (AMD EPYC).", "Our DFT code, r²SCAN+rVV10 single point, 14 runs: from 13 s (17 atoms, 3×3×3 k-mesh, light settings) to 1.8 min (17 atoms, 36 k-points, spin-polarised, light settings) on 16 vCPUs (Intel Xeon), summing to 11 min.", "Our DFT code, r²SCAN+rVV10 relaxation, 6 runs (17 atoms): from 60 s (36 k-points, 7 steps) to 3.1 min (36 k-points, spin-polarised, 8 steps) on 16 vCPUs (Intel Xeon), summing to 11 min.", "Our DFT code, r²SCAN+rVV10 single point, 27 runs (spin-polarised, light settings): from 27 s (17 atoms, 12 k-points) to 11 min (34 atoms, 6 k-points) on 4 vCPUs (Intel Xeon), summing to 63 min.", "Our DFT code, r²SCAN+rVV10 single point, 8 runs (34 atoms, spin-polarised): from 1.9 min to 4.6 min (both of those: 48 k-points) on 16 vCPUs (Intel Xeon), summing to 26 min.", "Our DFT code, r²SCAN+rVV10 relaxation (34 atoms, 48 k-points, spin-polarised, 2 steps): 3.9 min on 16 vCPUs (Intel Xeon).", "Our DFT code, r²SCAN+rVV10 single point with band energies, 3 runs (34 atoms, spin-polarised): from 2.1 min (12 k-points, bands at 14 k-points) to 22 min (48 k-points, bands at 95 k-points) on 16 vCPUs (Intel Xeon), summing to 31 min.", "Our DFT code, r²SCAN+rVV10+SOC single point with band energies (34 atoms, 12 k-points, bands at 14 k-points): 2.3 h on 16 vCPUs (Intel Xeon).", "Together these used 63 vCPU-hours."]}}